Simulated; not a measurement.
{"formula": "CaLa5Ag6", "space_group": "Cmmm", "property": "plasma frequency and Fermi velocity", "method": {"name": "r²SCAN", "program": "The DFT code and BoltzTraP2 26.3.1", "known_error": "In our tests on 28 metals, its plasma frequencies missed the measured ones by 13% in the median and were mostly too high, most of all in the magnets Fe and FeSn, at 1.7 and 2.6 times the measured."}, "notes": ["BoltzTraP2 interpolated the bands from 5421 irreducible k-points. The sums over the Fermi surface are at 300 K, without spin–orbit coupling. The plasma frequency is Drude's, unscreened. All electrons are taken to have one mean free path λ, which isn't calculated. Correlations that make electrons heavier are left out."], "structure": {"cell": {"a": 5.379, "b": 16.127, "c": 7.565}, "sites": [["Ca", "2a", 0, 0, 0], ["La", "2d", 0, 0, 0.5], ["La", "4i", 0, 0.3367, 0], ["La", "4j", 0, 0.332, 0.5], ["Ag", "4l", 0, 0.5, 0.2533], ["Ag", "8n", 0, 0.1662, 0.2458]], "relaxed_in": "r²SCAN", "starting_structure": "a calculated one from the Alexandria database"}, "values": {"plasma_frequency_eV": 3.7, "rms_fermi_velocity_1e5_m_per_s": 4.4, "resistivity_times_mean_free_path_1e-16_ohm_m2": 16.5, "lowest_plasma_frequency_eV": 3.25, "highest_plasma_frequency_eV": 4.12, "resistivity_times_mean_free_path_along_best_axis_1e-16_ohm_m2": 13.4, "resistivity_times_mean_free_path_along_worst_axis_1e-16_ohm_m2": 20.8}, "ground_state": {"method": "r²SCAN", "program": "dft", "energy_above_hull_meV_per_atom": 9, "magnetic_order": "none"}, "notes_on_the_results": {"notes": ["The plasma frequency is 4.12 eV along a, 3.68 along b and 3.25 along c, with a root mean square of 3.70. On their own k-mesh, these sums have 0.74 states per eV and atom at the Fermi level.", "The resistivity times λ is 13.4 × 10⁻¹⁶ Ω m² along a, 16.9 along b and 20.8 along c, with a harmonic mean of 16.5."]}, "run_times": {"this_property": ["r²SCAN single point with band energies, 19 runs (12 atoms, 144 k-points): from 14 s (bands at 50 k-points) to 74 s (bands at 774 k-points) on 16 vCPUs (AMD EPYC), summing to 15 min.", "BoltzTraP2, band interpolation and Boltzmann transport, 5 runs (12 atoms): from 3 s (10 bands, 50 irreducible k-points) to 24 s (10 bands, 1,881 irreducible k-points) on 4 vCPUs (AMD EPYC), summing to 38 s.", "BoltzTraP2, band interpolation and Boltzmann transport (12 atoms, 10 bands, 5,421 irreducible k-points): 96 s on 32 vCPUs (AMD EPYC).", "Together these used 4.9 vCPU-hours."]}}